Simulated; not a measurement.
{"formula": "PbWO3(SeO3)", "space_group": "P-1", "property": "spin–orbit splittings at the band edges", "method": {"name": "r²SCAN with spin–orbit coupling", "program": "dft", "known_error": "In our tests on 11 semiconductors with no atom heavier than tellurium, r²SCAN's split-off energies were typically 5% under the measured ones (in Carrier and Wei, arXiv:cond-mat/0403409), while its gaps are usually too narrow, and its spin splittings have had only one test against measurement (Sakano et al., arXiv:1205.3005)."}, "notes": ["The bands, and so the gap, were made self-consistent with spin–orbit coupling, with no atom moved.", "The crystal has an inversion, which with time reversal keeps every level twofold, so no band's spins are split.", "Coordinates of k are in the reciprocal axes of the conventional cell.", "The remaining notes are on the crystal's structure and ground state.", "The gap in r²SCAN is typically 20 to 30% too narrow, by our tests.", "With spin–orbit coupling a gap in r²SCAN is usually too narrow, so it needn't be nearer the real one than the gap without."], "caution": "The crystal's structure or ground state is in some doubt; see the notes after the results.", "values": {"r²SCAN_gap_without_the_coupling_eV": 3.0, "r²SCAN_gap_with_the_coupling_eV": 2.88, "valence_top_at": "Γ", "conduction_bottom_at": "near k = (0, 0.46, 0.5)", "valence_spin_splitting_meV": 0, "valence_spin_splitting_coefficient_α_eV_Å": 0, "conduction_spin_splitting_meV": 0, "conduction_spin_splitting_coefficient_α_eV_Å": 0}, "structure": {"cell": {"a": 6.908, "b": 7.243, "c": 10.977, "alpha": 80.39, "beta": 79.71, "gamma": 90.06}, "sites": [["Pb", "2i", 0.1748, 0.2087, 0.1505], ["Pb", "2i", 0.2547, 0.3608, 0.4852], ["W", "2i", 0.3303, 0.0475, 0.7979], ["W", "2i", 0.3319, 0.5451, 0.8006], ["Se", "2i", 0.1143, 0.6915, 0.2189], ["Se", "2i", 0.2092, 0.8579, 0.534], ["O", "2i", 0.0174, 0.1103, 0.8047], ["O", "2i", 0.0242, 0.4784, 0.8207], ["O", "2i", 0.0302, 0.1752, 0.3938], ["O", "2i", 0.0685, 0.6314, 0.3788], ["O", "2i", 0.2344, 0.7886, 0.8221], ["O", "2i", 0.2934, 0.0305, 0.6056], ["O", "2i", 0.2994, 0.059, 0.9567], ["O", "2i", 0.3121, 0.6571, 0.6006], ["O", "2i", 0.3223, 0.4532, 0.9573], ["O", "2i", 0.3565, 0.3139, 0.732], ["O", "2i", 0.4134, 0.3891, 0.2455], ["O", "2i", 0.4182, 0.9964, 0.2383]], "relaxed_in": "r²SCAN", "starting_structure": "a calculated one from the Materials Cloud three-dimensional crystals database, as copied in the data set Massive Atomic Diversity"}, "ground_state": {"method": "r²SCAN", "program": "dft", "energy_above_hull_meV_per_atom": 0, "magnetic_order": "none"}, "notes_on_the_results": {"notes": ["Without the coupling, neither edge is a threefold level that lies clear of the other bands, so no split-off energy is given.", "The remaining notes are on the crystal's structure and ground state.", "The ground state's band edges weren't searched for again with spin–orbit coupling, so its gap with that may be too wide."]}, "run_times": {"this_property": ["r²SCAN+SOC single point with band energies (36 atoms, 24 k-points, with a search for the band edges over many further k-points): 31 s on 16 vCPUs (AMD EPYC)."]}}